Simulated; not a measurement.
{"formula": "MgTiNiIr", "space_group": "F-43m", "property": "magnetic ground state among collinear orders", "method": {"name": "r²SCAN", "program": "dft", "known_error": "On metals of V to Ni other than oxides and halides in our tests, it told rightly whether a magnet has a net moment or is an antiferromagnet in 82 of 96, made strong magnets' net moments 14% too large on average, and gave moments to 13 of 22 that have no magnetic order. Its competing phases and elements may have used any of our builds. Put on one zero, their energies agreed within 0.13 meV per atom in nine of ten, but about one magnetic run in fifty ended in another state."}, "notes": ["The moments are spins alone, and a site's is that within a sphere whose radius is about 0.4 of its atom's shortest bond.", "The values with spin–orbit coupling rest on a further run, with no atom moved and the spins started along c. All the others leave it out.", "Moments that are too large can reverse the polarisation's sign, as they do in iron.", "In our tests r²SCAN made most magnetic metals' net moments too large, a few by over half. A weak moment can be several times too large, and even a large one may not be real."], "caution": "Some of these results are doubtful; see the notes after them.", "values": {"magnetic_order": "ferromagnetic", "kind_of_order_is_decided_in_this_method": false, "net_moment_μB_per_formula_unit": 0.52, "magnetisation_T": 0.11, "site_moments_μB": {"Ti": 0.04, "Ni": 0.42, "Ir": 0.1}, "spin_polarisation_at_fermi_level_percent": -19, "with_spin_orbit": {"sizes_of_spin_moments_μB": {"Ni": 0.45}, "net_spin_moment_μB_per_formula_unit": 0.57}, "without_it_on_the_same_k_points": {"sizes_of_spin_moments_μB": {"Ni": 0.44}, "net_spin_moment_μB_per_formula_unit": 0.55}, "list_of_orders": [{"order": "parallel spins", "energy_meV_per_magnetic_atom": 0}, {"order": "no moments", "energy_meV_per_magnetic_atom": 1.5}]}, "structure": {"cell": {"a": 6.086}, "sites": [["Mg", "4a", 0, 0, 0], ["Ti", "4b", 0.5, 0.5, 0.5], ["Ni", "4c", 0.25, 0.25, 0.25], ["Ir", "4d", 0.75, 0.75, 0.75]], "relaxed_in": "r²SCAN", "starting_structure": "a calculated one from the Alexandria database"}, "ground_state": {"method": "r²SCAN", "program": "dft", "energy_above_hull_meV_per_atom": 36}, "notes_on_the_results": {"notes": ["By their coarse meshes of k-points, the list's energies can be several meV off.", "The polarisation is averaged over about 0.1 eV, and is negative since it favours the minority spin.", "The magnetic order is undecided, since the lowest states are too close to rank with confidence. One of them has no moments, and the values are for another. DFT often gives a metal weak moments that the real one lacks, so this one's may not be real.", "This is the lowest state found from five collinear starts. The list's distances and energies, per Ni, are from rougher runs with fewer k-points, on the structure relaxed from parallel spins. With the two compared states relaxed and with the full k-points, the best other state lies 2.3 meV per Ni higher."]}}